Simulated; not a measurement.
{"material": "amorphous Ti₅₄Nb₄₀Hf₆ oxide", "family": "amorphous high-κ oxides", "design": {"base": "Ti", "second": "Nb", "second_percent": 40, "third": "Hf", "third_percent": 6, "fourth": null, "fourth_percent": 0, "nitrogen": 0}, "nominal_atomic_percent": {"Hf": 1.88, "Nb": 12.5, "O": 68.75, "Ti": 16.88}, "method": "One cell of this glass, which learned potentials quenched from the melt and DFT then relaxed. One cell's values scatter about the glass's. Springs kept the hot anions from pairing. So fast a quench leaves more disorder than a real glass has, and the composition may really crystallise or unmix. VASP then calculated the cells in r²SCAN+rVV10 at one k-point, without spin. A learned potential proposes how the ions follow a strain or a field, and directions in which it slides are pinned. That can leave one cell's modulus a fifth too high. The moduli are Voigt's averages, an upper bound. Neighbours are counted within 1.32 times the cation's usual distance to its three nearest anions, and their means are over the cations. The mean bond length averages each kind of bond's median. The formation energy is from the elements' crystals and molecules, with no correction. The electrons' responses are plain r²SCAN's. The spectrum is of independent electrons on a finer mesh, with the empty bands raised by HSE06's shift. Tauc's line is fitted where α is 30,000 to 200,000 per cm, and no gap is given where it ends well below the cells' lowest transitions. The index is at 633 nm, from ε∞ in a finite field, with that spectrum's dispersion.", "check_against_measurements": {"summary": "Against measurements on dense films and bulk glasses of oxides and oxynitrides, this method's mean error, and its root-mean-square error in a change, were: density 1% low and 5% (45 cases); Young's modulus 18% low and 21% (29 cases); index 1% high and 3% (34 cases); dielectric constant κ 3% low and 37% (76 cases); Tauc gap 13% low and 23% (31 cases, and 1 with no value). Over amorphous materials of all sorts, they were 1% high and 2% for 50 bond lengths, and 1% high and 13% for 53 coordination numbers. No formation energy or thermal conductivity was compared.", "properties": {"density": {"bar": "met", "least_change_taken_as_resolved": "12%"}, "Young's modulus": {"bar": "missed, with an error in a change of 21% (23% among films), against a bar of 11% and 64% for predicting no change", "least_change_taken_as_resolved": "26%"}, "refractive index": {"bar": "missed, with an error in a change of 4.1% among films, against a bar of 3.5% and 19% for predicting no change", "least_change_taken_as_resolved": "7%"}, "dielectric constant κ": {"bar": "missed, with an error in a change of 37% (45% among films), against a bar of 15% and 90% for predicting no change", "least_change_taken_as_resolved": "57%"}, "Tauc gap": {"bar": "missed, with an error in a change of 23%, against a bar of 9% and 39% for predicting no change", "least_change_taken_as_resolved": "26%"}, "mean bond length": {"bar": "missed, with an error in a change of 2.7% among films, against a bar of 2% and 22% for predicting no change", "least_change_taken_as_resolved": "4%"}, "mean coordination number": {"bar": "missed, with an error in a change of 13% (15% among films), against a bar of 10% and 69% for predicting no change", "least_change_taken_as_resolved": "17%"}}}, "atoms_in_the_cell": {"Hf": 2, "Nb": 12, "O": 68, "Ti": 17}, "density_g_per_cm3": 4.481, "youngs_modulus_gpa": 109.712, "mean_coordination": 5.806, "mean_bond_length_angstrom": 1.963, "formation_energy_ev_per_atom": -3.137, "static_dielectric_constant": 26.338, "refractive_index": 2.306, "tauc_gap_ev": 4.119, "bulk_modulus_gpa": 90.64, "shear_modulus_gpa": 42.253, "electronic_dielectric_constant": 5.021, "hse06_gap_between_levels_at_gamma_ev": 3.91, "failures": [], "structure_from_the_learned_potential": {"cubic_cell_side_angstrom": 10.729, "positions_angstrom": {"Hf": [[1.805, 4.291, 9.278], [9.554, 8.01, 8.498]], "Nb": [[5.262, 4.657, 3.429], [4.558, 3.851, 0.329], [7.643, 10.477, 9.286], [1.51, 0.575, 9.282], [9.045, 4.494, 2.982], [5.947, 1.098, 1.528], [1.991, 2.321, 4.112], [6.341, 6.947, 9.95], [5.254, 6.785, 6.305], [3.081, 10.188, 2.339], [9.371, 5.705, 0.176], [1.987, 5.337, 2.083]], "O": [[6.749, 3.765, 8.051], [3.207, 1.747, 5.364], [0.387, 4.502, 2.5], [6.532, 8.801, 2.83], [6.757, 5.6, 5.946], [4.83, 0.57, 3.249], [2.394, 6.437, 3.613], [1.11, 0.275, 5.046], [7.33, 6.879, 0.853], [8.729, 4.173, 1.075], [1.041, 4.13, 7.47], [2.747, 6.074, 9.043], [7.358, 1.314, 2.68], [9.079, 1.257, 6.338], [2.797, 3.787, 3.438], [5.717, 5.056, 10.403], [8.984, 3.876, 7.004], [0.741, 7.601, 8.16], [2.639, 9.206, 9.024], [3.021, 0.935, 7.824], [3.658, 9.054, 3.664], [5.947, 8.404, 5.599], [6.638, 0.164, 4.864], [1.059, 9.506, 2.458], [5.302, 2.99, 1.947], [9.417, 9.049, 1.757], [8.309, 5.902, 9.338], [9.359, 6.393, 2.099], [6.051, 6.302, 8.104], [4.609, 8.236, 7.675], [4.661, 10.342, 1.129], [3.182, 0.72, 10.22], [9.005, 6.633, 7.038], [5.037, 3.279, 4.645], [7.126, 0.067, 0.386], [5.519, 1.561, 7.235], [9.468, 10.693, 4.257], [3.737, 3.325, 9.195], [7.083, 2.447, 5.461], [7.116, 4.836, 3.158], [9.147, 2.786, 3.669], [0.448, 8.172, 4.543], [0.819, 0.041, 7.5], [5.311, 10.438, 9.061], [0.676, 6.135, 5.843], [7.472, 8.344, 9.319], [4.899, 6.173, 4.435], [0.635, 10.175, 10.546], [7.93, 1.533, 8.872], [4.258, 5.267, 1.882], [8.768, 8.011, 4.019], [1.403, 6.823, 1.181], [1.011, 2.278, 9.517], [7.201, 10.053, 7.407], [9.389, 9.974, 9.026], [9.665, 8.942, 6.52], [0.12, 4.943, 10.173], [2.333, 8.811, 6.254], [0.556, 3.099, 5.066], [3.304, 6.48, 6.427], [5.437, 2.07, 10.503], [2.186, 1.134, 2.603], [9.417, 5.413, 4.67], [4.898, 7.918, 10.46], [10.11, 7.614, 10.475], [4.386, 10.46, 5.806], [2.582, 4.149, 0.542], [2.681, 9.014, 0.833]], "Ti": [[10.236, 10.646, 6.172], [5.538, 9.566, 4.088], [4.44, 1.62, 8.845], [2.527, 7.559, 8.056], [10.624, 4.362, 6.168], [3.975, 9.516, 10.195], [7.627, 5.251, 7.489], [5.47, 9.784, 7.187], [0.69, 8.629, 0.773], [5.283, 1.566, 5.337], [10.229, 9.3, 3.43], [9.739, 7.174, 5.401], [2.439, 10.647, 6.264], [8.158, 1.367, 4.394], [2.01, 7.197, 5.152], [8.087, 7.875, 2.243], [7.678, 2.437, 7.293]]}}, "structure_relaxed_by_dft": {"cubic_cell_side_angstrom": 10.772, "positions_angstrom": {"Hf": [[1.799, 4.286, 9.322], [9.6, 8.077, 8.54]], "Nb": [[5.262, 4.641, 3.445], [4.566, 3.876, 0.325], [7.639, 10.526, 9.322], [1.508, 0.536, 9.287], [9.059, 4.524, 3.011], [5.964, 1.103, 1.547], [2.01, 2.354, 4.116], [6.403, 6.969, 10.01], [5.293, 6.839, 6.343], [3.104, 10.242, 2.356], [9.419, 5.74, 0.198], [1.994, 5.36, 2.095]], "O": [[6.774, 3.8, 8.004], [3.195, 1.731, 5.37], [0.407, 4.537, 2.545], [6.598, 8.879, 2.839], [6.846, 5.72, 5.972], [4.835, 0.556, 3.244], [2.418, 6.459, 3.626], [1.083, 0.251, 5.043], [7.39, 6.932, 0.878], [8.81, 4.184, 1.103], [1.052, 4.171, 7.496], [2.724, 6.088, 9.068], [7.362, 1.325, 2.709], [9.125, 1.269, 6.349], [2.842, 3.815, 3.451], [5.726, 5.082, 10.435], [9.055, 3.924, 7.044], [0.744, 7.683, 8.186], [2.662, 9.226, 9.063], [3.042, 0.845, 7.847], [3.695, 9.077, 3.655], [5.948, 8.43, 5.577], [6.64, 0.185, 4.889], [1.096, 9.554, 2.473], [5.309, 2.991, 1.938], [9.512, 9.057, 1.785], [8.322, 5.9, 9.411], [9.403, 6.411, 2.126], [6.091, 6.357, 8.139], [4.626, 8.284, 7.689], [4.661, 10.405, 1.111], [3.181, 0.709, 10.231], [9.084, 6.664, 7.101], [5.061, 3.241, 4.65], [7.147, 0.094, 0.382], [5.468, 1.523, 7.271], [9.468, 10.723, 4.264], [3.732, 3.325, 9.232], [7.114, 2.447, 5.524], [7.134, 4.84, 3.173], [9.149, 2.814, 3.723], [0.457, 8.199, 4.568], [0.807, 0.043, 7.502], [5.331, 10.475, 9.131], [0.697, 6.174, 5.876], [7.509, 8.382, 9.368], [4.918, 6.109, 4.502], [0.652, 10.175, 10.566], [7.888, 1.528, 8.857], [4.279, 5.272, 1.882], [8.822, 8.042, 4.051], [1.389, 6.859, 1.201], [1.036, 2.258, 9.503], [7.187, 10.05, 7.433], [9.399, 10.044, 9.049], [9.702, 8.979, 6.542], [0.127, 4.976, 10.219], [2.338, 8.854, 6.262], [0.57, 3.11, 5.088], [3.328, 6.528, 6.443], [5.427, 2.081, 10.539], [2.2, 1.146, 2.625], [9.472, 5.447, 4.704], [4.935, 7.937, 10.482], [10.137, 7.651, 10.514], [4.396, 10.487, 5.791], [2.586, 4.168, 0.543], [2.705, 9.056, 0.843]], "Ti": [[10.272, 10.685, 6.178], [5.558, 9.6, 4.108], [4.44, 1.614, 8.914], [2.527, 7.583, 8.091], [10.693, 4.396, 6.18], [3.987, 9.525, 10.258], [7.672, 5.312, 7.527], [5.445, 9.88, 7.256], [0.69, 8.655, 0.789], [5.287, 1.556, 5.384], [10.319, 9.357, 3.461], [9.795, 7.205, 5.437], [2.446, 10.678, 6.261], [8.183, 1.372, 4.424], [2.039, 7.22, 5.169], [8.143, 7.921, 2.288], [7.784, 2.498, 7.294]]}}, "run_times": ["melt and quench on the learned potential PET-MAD-S 1.6, 6 runs (96 to 103 atoms): 3,403 to 3,960 s each on 4 vCPUs (Intel Xeon).", "r²SCAN+rVV10 relaxation in VASP, 6 runs (96 to 103 atoms): 485 to 1,442 s each on 16 vCPUs (AMD EPYC).", "r²SCAN response to a field in VASP, 4 runs (96 to 103 atoms): 1,261 to 1,873 s each on 16 vCPUs (AMD EPYC, Intel Xeon).", "r²SCAN+rVV10 force constants in VASP, 4 runs (96 to 103 atoms): 577 to 1,948 s each on 16 vCPUs (AMD EPYC, Intel Xeon).", "r²SCAN+rVV10 elastic constants in VASP, with no result, 2 runs: 1,103 to 1,475 s each on 16 vCPUs (AMD EPYC).", "HSE06 levels in VASP, 4 runs (96 to 103 atoms): 173 to 330 s each on 16 vCPUs (AMD EPYC, Intel Xeon).", "r²SCAN optical spectrum in VASP, 4 runs (96 to 103 atoms): 682 to 1,470 s each on 16 vCPUs (AMD EPYC, Intel Xeon).", "r²SCAN+rVV10 elastic constants in VASP, 4 runs (96 to 103 atoms): 1,198 to 2,213 s each on 16 vCPUs (AMD EPYC, Intel Xeon)."]}